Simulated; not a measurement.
{"formula": "Ba3Sc4O9", "space_group": "R-3m", "property": "band gap", "method": {"name": "HSE06, without phonons or spin–orbit coupling, but for the values that name the coupling", "program": "dft"}, "notes": ["HSE06's band edges were sought on its k-mesh, at points where the ground state's bands lie at or near their edges, and where its own levels pointed to a narrower gap. So a place that symmetry doesn't fix is usually taken from those bands, and is only rough.", "Coordinates of k are in the reciprocal axes of the conventional cell."], "structure": {"cell": {"a": 5.789, "c": 23.818}, "sites": [["Ba", "3a", 0, 0, 0], ["Ba", "6c", 0, 0, 0.4211], ["Sc", "6c", 0, 0, 0.1578], ["Sc", "6c", 0, 0, 0.2821], ["O", "9e", 0.5, 0, 0], ["O", "18h", 0.1614, 0.8386, 0.7769]], "relaxed_in": "r²SCAN", "starting_structure": "a calculated one, made by putting other elements into a structure from the Materials Project or the Crystallography Open Database and relaxing it with the learned potential PET-OMat"}, "values": {"band_gap_eV": 4.95, "gap_type": "indirect", "valence_top_at": "zone-boundary point k = (0, 0, 1.5)", "conduction_bottom_at": "zone-boundary point k = (0.5, 0, 0.5)", "least_direct_gap_eV": 5.25, "least_direct_gap_at": "near k = (0.43, 0, 0.19)", "band_gap_with_spin_orbit_eV": 4.95}, "ground_state": {"method": "r²SCAN", "program": "dft", "energy_above_hull_meV_per_atom": 0, "band_gap_eV": 3.97, "magnetic_order": "none"}, "notes_on_the_results": {"notes": ["Spin–orbit coupling doesn't change the gap in r²SCAN on this structure, and so is taken not to change HSE06's."], "on_the_method": {"known_error": "In our tests on crystals other than halides to which it gave 4 to 6 eV, HSE06 missed 14 measured band gaps by 0.4 eV on average, nearly always too narrow, and 28 edges of absorption by as much, either way."}}, "run_times": {"this_property": ["HSE06 single point with band energies (16 atoms, 25 k-points, bands at 4 k-points): 75 s on 16 vCPUs (Intel Xeon).", "r²SCAN+SOC single point with band energies (16 atoms, 49 k-points, with a search for the band edges): 2.5 min on 16 vCPUs (Intel Xeon).", "Together these used 59 vCPU-minutes.", "Of these, the runs added for a study of the band edges with spin–orbit coupling used 39 vCPU-minutes."]}}